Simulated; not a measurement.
{"formula": "LaCoSi3", "space_group": "I4mm", "property": "surface energy and work function", "of": {"face": "(1 0 1)", "terminations": ["half a plane of La, with Si at 0.93 Å beneath it as cut", "half a plane of La, with Si at 0.98 Å beneath it as cut"]}, "method": {"name": "r²SCAN on a slab", "program": "dft", "known_error": "In our r²SCAN tests, work functions were 0.2 eV too low on average and up to 0.7 (37 faces of 16 crystals), and five elements' mean surface energies within 21% of measurement; compounds' are untested."}, "notes": ["The slab has no spin, so any moment that Co would take up at the face is left out.", "The surface stress is rough: in our test on one face of a metal, it went from 0.8 to 1.9 N/m with the mesh and the thickness.", "The cut leaves half of one plane on each side, and a face that ends in a whole plane can have very different values.", "The cut breaks 27.4 La–Si (3.05 to 3.23 Å), 11.4 La–Co (3.31 Å), 4.6 Co–Si (2.29 Å) and 4.6 Si–Si (2.61 Å) bonds per nm², for the two new faces together.", "The slab's two sides differ, so its energy and stress are their means, and any pair of numbers is in the order of the terminations.", "The slab is bare and stoichiometric. A learned potential (PET-OMat) chose its cut and starting positions, from which r²SCAN relaxed it, with its middle held. A reconstruction may have been missed, and no other thickness was tried."], "structure": {"cell": {"a": 4.167, "c": 9.64}, "sites": [["La", "2a", 0, 0, 0], ["Co", "2a", 0, 0, 0.3429], ["Si", "2a", 0, 0, 0.5796], ["Si", "4b", 0, 0.5, 0.2435]], "relaxed_in": "r²SCAN", "starting_structure": "a calculated one from the Materials Project", "slab": {"atoms": 40, "thickness_A": 15.3, "surface_cell": {"a": 5.65, "b": 8.16, "gamma": 108.4}}}, "values": {"mean_surface_energy_J_per_m2": 1.43, "work_function_eV": [2.77, 2.69], "mean_tensile_surface_stress_averaged_over_directions_N_per_m": 2.2, "outer_atoms_move_out_from_slab_middle_A": [{"La": -0.14}, {"La": -0.24}]}, "ground_state": {"method": "r²SCAN", "program": "dft", "energy_above_hull_meV_per_atom": 0, "magnetic_order": "none"}, "notes_on_the_results": {"notes": ["Another cut of this face gives 1.48 J/m², as the mean of its two sides."]}, "run_times": {"this_property": ["The learned potential PET-OMat, first guess at the structure, which DFT may not use (5 atoms): 14 s on 4 vCPUs (AMD EPYC).", "The learned potential PET-OMat, screening and relaxations of candidate slabs, 3 runs (at most 112 atoms): from 32 s (1 face) to 2.8 min (12 faces) on 16 vCPUs (AMD EPYC), summing to 4.0 min.", "r²SCAN relaxation in a fixed cell, 4 runs (cell with vacuum): from 17 s (15 atoms, 81 k-points, 5 steps) to 98 s (40 atoms, 35 k-points, 6 steps) on 16 vCPUs (AMD EPYC), summing to 3.0 min.", "r²SCAN single point, 5 runs: from 34 s (20 atoms, 169 k-points, cell with vacuum) to 92 s (40 atoms, 70 k-points, cell with vacuum) on 16 vCPUs (AMD EPYC), summing to 4.9 min.", "r²SCAN single point, 3 runs: from 43 s (15 atoms, 169 k-points, cell with vacuum) to 67 s (5 atoms, 2,873 k-points) on 4 vCPUs (AMD EPYC), summing to 2.8 min.", "Together these used 3.4 vCPU-hours.", "These runs were for 4 cuts of its faces together."]}}